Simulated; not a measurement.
{"formula": "Sc6Co2Sb", "space_group": "Immm", "property": "Bader charges", "method": {"name": "r²SCAN, with Bader's analysis of the density", "program": "our DFT code", "known_error": "In our tests on over 100 crystals, our DFT code's and VASP's mean charges of an element differed by 0.01 e in the median, and by about 0.3 e at most, in perchlorates, where our DFT code's match a calculation with all the electrons."}, "notes": ["Sites are numbered by element in the order of the structure's list, and are given only where an element's atoms differ by 0.05 e or more.", "A Bader charge is not an oxidation state: in a salt it's usually smaller, and in an alloy it also counts how the atoms share the space.", "Our own script averages the atoms' charges, and gives any maximum of the density on a bond between two like atoms of a non-metal or metalloid to those atoms.", "Electrons between the atoms, as in an electride, count as an atom's unless the density has a maximum there.", "The values leave out spin–orbit coupling.", "The remaining notes are on the crystal's structure and ground state.", "r²SCAN puts the magnetic metals Cr, Fe and Co too low in energy beside many of their compounds, so one that has been made can seem unstable, most of all where that element is among its competing phases."], "caution": "The crystal's structure or ground state is in some doubt; see the notes after the results.", "values": {"mean_charges_e": {"Sc": 1.13, "Co": -2.34, "Sb": -2.13}, "charges_of_unlike_sites_e": {"Sc1": 0.9, "Sc2": 1.26, "Sc3": 1.24, "Co1": -2.28, "Co2": -2.4, "Sb1": -2.21, "Sb2": -2.05}, "mean_basin_volumes_Å3": {"Sc": 15.0, "Co": 26.1, "Sb": 39.6}}, "structure": {"cell": {"a": 8.881, "b": 8.889, "c": 9.216}, "sites": [["Sc", "8l", 0, 0.2838, 0.2352], ["Sc", "8m", 0.1901, 0, 0.1763], ["Sc", "8n", 0.2834, 0.3143, 0], ["Co", "4g", 0, 0.1551, 0], ["Co", "4i", 0, 0, 0.3816], ["Sb", "2b", 0, 0.5, 0.5], ["Sb", "2d", 0.5, 0, 0.5]], "relaxed_in": "r²SCAN", "starting_structure": "a calculated one from the Alexandria database"}, "ground_state": {"method": "r²SCAN", "program": "our DFT code", "energy_above_hull_meV_per_atom": 46, "magnetic_order": "antiferromagnetic"}, "notes_on_the_results": {"notes": ["The remaining notes are on the crystal's structure and ground state.", "DFT often gives a metal weak moments that the real one lacks, so this one's may not be real."]}, "run_times": {"this_property": ["Our DFT code, r²SCAN single point with Bader charges, 2 runs (36 atoms, 128 k-points, spin-polarised): 3.8 to 8.7 min each on 16 vCPUs (AMD EPYC)."]}}